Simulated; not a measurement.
{"formula": "CaZnSi", "space_group": "P6_3/mmc", "property": "Seebeck coefficient against doping and temperature", "of": {"carriers": "electrons"}, "method": {"name": "Boltzmann equation at a constant relaxation time, on HSE06's bands with spin–orbit coupling, as our own script fitted them to its levels and r²SCAN's", "program": "The DFT code and BoltzTraP2 26.3.1", "known_error": "In our tests on five undoped semimetals at 300 K, it had the wrong sign in two, and missed the measured coefficients by 8 to 79 μV/K, while it gave another, Fe₂VAl, a false gap of about 1 eV. In later tests with the DFT code on ScAs and WSi₂, whose bands overlap by over 1 eV, it had the right signs, and missed their small coefficients by up to 7 μV/K. Our only test on a doped crystal whose bands overlap by over 0.1 eV in r²SCAN was Cu₃SbSe₄, which is really a semiconductor, and there it missed measured coefficients by up to 370 μV/K. Our checks add no k-points between the lines that a note describes, so a value can occasionally be off by several times what they show, above all where many bands cross near an edge, as in a supercell."}, "notes": ["Each mass is that of one parabolic band with as many electrons and the same conductivity or Seebeck coefficient. Those are of the electrons alone, and count the undoped crystal's own among them.", "The values without an axis are for grains of all orientations side by side.", "While one sign of carrier conducts, the coefficient depends on how the relaxation time changes with energy, and not on its length. The second set of values has scattering in proportion to the density of states, which in doped crystals missed measurements by more, nearly always falling short, and sometimes had the wrong sign. Among undoped semimetals it had the measured sign in CoSi, NbP, NbAs, TaAs and ScAs, but on r²SCAN's bands not in Fe₂VAl.", "Doping only moves the Fermi level in the static crystal's bands, which is crude at 10²¹ per cm³. Phonon drag and polarons are left out, and whether the crystal can be so doped or so heated isn't calculated."], "caution": "Some of these results are doubtful; see the notes after them.", "values": {"net_doping_per_cm3": [1e+18, 1e+19, 1e+20, 1e+21], "seebeck_coefficient_microvolt_per_K": {"300 K": [-22, -24, -39, -58], "600 K": [-21, -23, -46, -101], "900 K": [-18, -20, -41, -118]}, "seebeck_coefficient_with_scattering_by_density_of_states_microvolt_per_K": {"300 K": [99, 100, 93, -6], "600 K": [84, 85, 95, 44], "900 K": [72, 73, 81, 80]}, "seebeck_coefficient_by_axis_microvolt_per_K": {"a": {"300 K": [6, 5, -8, -49], "600 K": [18, 17, -1, -88], "900 K": [24, 22, 6, -98]}, "c": {"300 K": [-117, -117, -112, null], "600 K": [-158, -159, -164, -117], "900 K": [-173, -174, -181, -146]}}, "conductivity_over_relaxation_time_1e18_per_ohm_m_s": {"300 K": [21, 22, 24, 55], "600 K": [27, 27, 28, 57], "900 K": [35, 35, 35, 59]}, "conductivity_over_relaxation_time_by_axis_1e18_per_ohm_m_s": {"a": {"300 K": [25, 25, 25, 41], "600 K": [32, 31, 31, 45], "900 K": [41, 41, 40, 51]}, "c": {"300 K": [15, 15, 21, 84], "600 K": [18, 18, 23, 80], "900 K": [22, 22, 26, 76]}}, "undoped_seebeck_coefficient_microvolt_per_K": {"300 K": -22, "600 K": -20, "900 K": -18}, "undoped_seebeck_coefficient_with_scattering_by_density_of_states_microvolt_per_K": {"300 K": 99, "600 K": 84, "900 K": 72}, "undoped_seebeck_coefficient_by_axis_microvolt_per_K": {"a": {"300 K": 6, "600 K": 19, "900 K": 24}, "c": {"300 K": -117, "600 K": -158, "900 K": -173}}, "undoped_conductivity_over_relaxation_time_1e18_per_ohm_m_s": {"300 K": 21, "600 K": 27, "900 K": 35}, "undoped_conductivity_over_relaxation_time_by_axis_1e18_per_ohm_m_s": {"a": {"300 K": 25, "600 K": 32, "900 K": 41}, "c": {"300 K": 15, "600 K": 18, "900 K": 22}}, "undoped_carriers_of_each_sign_per_cm3": {"300 K": 1.1e+20, "600 K": 1.5e+20, "900 K": 2e+20}, "fermi_level_above_the_conduction_band_bottom_eV": {"300 K": [0.03, 0.03, 0.05, 0.17], "600 K": [-0.01, -0.01, 0.02, 0.15], "900 K": [-0.05, -0.05, -0.02, 0.12]}, "conductivity_mass_in_electron_masses": {"300 K": [0.51, 0.51, 0.52, 0.57], "600 K": [0.55, 0.55, 0.55, 0.59], "900 K": [0.59, 0.59, 0.59, 0.62]}, "seebeck_mass_in_electron_masses": {"300 K": [2.0, 2.0, 2.0, 2.5], "600 K": [2.3, 2.3, 2.3, 2.7], "900 K": [2.5, 2.5, 2.5, 2.6]}, "highest_power_factor_over_relaxation_time_1e10_W_per_m_K2_s": {"300 K": 18, "600 K": 58, "900 K": 83}, "doping_at_that_power_factor_per_cm3": {"300 K": 1e+21, "600 K": 1e+21, "900 K": 1e+21}, "seebeck_coefficient_at_that_power_factor_microvolt_per_K": {"300 K": -58, "600 K": -101, "900 K": -118}, "overlap_of_these_bands_eV": 0.3}, "structure": {"cell": {"a": 4.195, "c": 8.285}, "sites": [["Ca", "2a", 0, 0, 0], ["Zn", "2c", "1/3", "2/3", 0.25], ["Si", "2d", "1/3", "2/3", 0.75]], "relaxed_in": "r²SCAN", "starting_structure": "a calculated one from the Materials Project"}, "ground_state": {"method": "r²SCAN", "program": "dft", "energy_above_hull_meV_per_atom": 0, "magnetic_order": "none"}, "notes_on_the_results": {"notes": ["The bands are r²SCAN's, corrected by a fit to HSE06's own levels at 48 k-points. Near the edges the fit misses a point that is left out of it by about 2 meV, on average.", "The bands have an overlap of 0.30 eV, against an overlap of 0.50 eV in r²SCAN with spin–orbit coupling. A narrow gap or an overlap can change much with the method, and these results with it.", "Within 0.3 eV of their bottom, the conduction bands have minima at a point near k = (0.5, 0, 0.33) (6 valleys) and at M (3 valleys, 0.23 eV higher). Here k is in the reciprocal axes of the conventional cell. Valleys with a barrier of under 15 meV between them count as one. Where two bands cross, the interpolation can make the crossing look like a valley.", "The sums count the calculated bands' states within 1.2 eV of the band edges, with BoltzTraP2's limit on the Fermi function's argument (fd._FD_XMAX) set to 60. For the second set, our script finds the mean squared velocity at each energy in bins of 0.005 meV, on up to eight randomly shifted k-meshes.", "BoltzTraP2 interpolated the bands from 3,435 k-points that symmetry leaves distinct, and misses further points near the edges by about 3 meV. The crystal's lattice planes lie up to 8.3 Å apart, so each k-point near a band edge was put on a line of 20 across the zone, at right angles to those planes. As a check, the sums were repeated with lines of half as many, and with a Fourier series that is smoother from one line to the next, and on a coarser mesh of the interpolated bands, each time with other random shifts. That changes the given tables of Seebeck coefficients and conductivities by 4% or less, with a coefficient's size taken as at least 86 μV/K and at most 500. Any that it changes by over 5%, or doesn't give, is null, as is an axis's coefficient wherever its conductivity is. So is any mass or power factor that rests on one, or itself changes by over 10%, or whose best doping isn't settled.", "If the real crystal has a gap, even HSE06 may leave it too narrow or closed, since the structure was relaxed without one, which can move the bonds that set it.", "The undoped crystal's own electrons and holes change the coefficient by 10 μV/K or more up to 10²¹ per cm³ at 300 K, up to 10²¹ at 600 K and up to 10²¹ at 900 K, and the second set's often at heavier doping and lower temperature too. Those values hang on the overlap, and on giving electrons and holes the same relaxation time.", "The undoped values hang on the overlap, and the coefficient above all on the assumption that electrons and holes have the same relaxation time. At 300, 600 and 900 K the two sets disagree even in its sign, so the bands alone don't settle it.", "The highest power factor is sought among the dopings of 10¹⁷ to 10²¹ per cm³ that give the coefficient the carriers' own sign, and leave the Fermi level within 0.5 eV of the overlap. At 300, 600 and 900 K it is still rising at one of those limits. At 300 K its coefficient is under 100 μV/K in size, so the carriers' own conduction of heat would leave a poor thermoelectric.", "The remaining notes are on the crystal's structure and ground state.", "Learned potentials relaxed some other structures of this formula and put them higher, and DFT didn't calculate them, so one may still be lower."]}, "run_times": {"this_property": ["r²SCAN+SOC single point with band energies, 22 runs (6 atoms, 500 k-points): from 7 s (bands at 8 k-points) to 21 s (bands at 231 k-points) on 16 vCPUs, summing to 6.0 min.", "Gaussian-process model of a hybrid's correction to the bands, 3 runs: 2 s each on 4 vCPUs, summing to 6 s.", "HSE06+SOC single point with band energies, 2 runs (6 atoms, 75 k-points, light settings): 4.3 min (bands at 17 k-points) and 4.7 min (bands at 21 k-points) on 16 vCPUs (AMD EPYC).", "BoltzTraP2, band interpolation and Boltzmann transport, 3 runs (6 atoms, 7 bands): from 3.9 min (2,835 irreducible k-points) to 5.2 min (3,435 irreducible k-points) on 16 vCPUs, summing to 14 min.", "BoltzTraP2, band interpolation and Boltzmann transport (6 atoms, 7 bands, 3,435 irreducible k-points): 3.0 min on 4 vCPUs (Intel Xeon).", "BoltzTraP2, band interpolation and search for valleys (6 atoms, 7 bands, 659 irreducible k-points): 55 s on 4 vCPUs (Intel Xeon).", "Together these used 7.9 vCPU-hours."]}}